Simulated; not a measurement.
{"reaction": "[HfCl₃(OH)₃]²⁻ + Cl⁻ + H⁺ ⇌ [HfCl₄(OH)₂]²⁻ + H₂O", "what": "Exchange of hydroxide, oxide or water for Cl⁻, and a proton, to give Hf(IV) with 4 × chloride, at a net charge of −2", "ligand": {"name": "chloride", "as_a_neutral_molecule": "HCl", "SMILES_without_its_movable_protons,_and_with_its_donors_numbered": "[Cl-:1]"}, "about": "An equilibrium in water at 25 °C and infinite dilution, of the sort that decides what wet etches, cleans and polishes dissolve and keep in solution. A complex here has one central atom, and is given in its lowest form found, with whatever number of bound waters that has. Ions and ligands are crossed to fill series, so many of these species would really precipitate, polymerise or react further, or form too slowly to be seen, and none of that is considered.", "series": ["Exchange of hydroxide, oxide or water for Cl⁻, and a proton, to give M(IV) with 4 × chloride, at a net charge of −2", "Exchange of hydroxide, oxide or water for L, with a charge of −1, and a proton, to give Hf(IV) with 4 × L, at a net charge of −2", "Exchange of hydroxide, oxide or water for Cl⁻, and a proton, to give Hf(IV) with n × chloride, at a net charge of −2", "Exchange of hydroxide, oxide or water for Cl⁻, and a proton, to give Hf(IV) with 4 × chloride, at a net charge of q"], "method": {"solvent": "There are two models of the water, both inside a continuum. The fuller one gives each solute 12 explicit outer waters, beyond any that are bound to its centre. The other has no outer waters. The continuum has no hydrogen bonds, and hydrates small or highly charged ions too weakly, so without outer waters a reaction that neutralises charge is often too favourable by many powers of ten.", "structures": "The learned potential OrbMol-v2, with a cheap continuum and corrections from DFT, searched the number of bound waters, the donors, the protons' places, the shape and the conformation. The lowest forms were then relaxed in B3LYP-D4 by PySCF, in C-PCM water with SMD's radii, with def2-SVP on H to F, def2-TZVP on heavier atoms (less the main groups' f functions), and diffuse functions on N, chalcogens and halogens. They were ranked by their free energy in ωB97M-V, the main method, less 8 kJ/mol for each bound water, which is our estimate of its gain from outer waters. The lowest was given outer waters, as were any close second and any likely form with one or two more bound waters, which may last only among outer ones. The lowest of those was then taken, by that method and the potential's vibrations, or by DFT's own where those were in doubt. It's used in every method. The model with no outer waters uses the form from which that cluster was begun, which needn't be its own lowest. Except under its clusters, a species is described below as it is with no outer waters.", "outer_waters": "The learned potential searched about 250 arrangements of the outer waters on that form, and B3LYP-D4 relaxed the whole of the likeliest cluster in which the solute keeps its protons and ligands. Its vibrations are from one-sided differences of DFT's forces, less the potential's estimate of their anharmonic error. A solute X has the chemical potential of X(H₂O)₁₂, less that of (H₂O)₁₂ at a twelfth of the liquid's concentration. One minimum so stands for the liquid's many arrangements. Bound waters may come off as it relaxes, which leaves more than 12 outer ones, and those further ones are subtracted at water's own chemical potential. The solute's conformation isn't searched again among the waters, so it may keep an inner hydrogen bond that they would really open. A free ligand, or an ion with only water's ligands, usually has the mean of two or three independent searches. Any CCSD(T) value with outer waters is ωB97M-V's, plus what CCSD(T) changes in the reaction without them, in which each proton is for this counted as H₃O⁺ less H₂O. There is none if a species has another form among the waters.", "free_energies": "All methods share the terms for nuclear motion: a rigid rotor with B3LYP-D4's unscaled harmonic vibrations, from differences of its forces, with Grimme's free-rotor entropy for modes under about 100 cm⁻¹. Small imaginary wavenumbers, which waters' nearly free turns often give, count as real. The terms include the spin's multiplicity and the symmetry number, which for a complex and its clusters is that of its donors on the nearest ideal polyhedron, halved if it's chiral and its ligand isn't. A linear complex has the whole molecule's, if that is larger. Other forms, conformers and orbital degeneracy aren't counted. Solutes are at 1 mol/L, and water is the pure liquid.", "stand_ins": "So it searched again, with a closed-shell element standing in for the centre, for the forms and outer waters of [HfCl₃(OH)₃]²⁻, and for the forms and outer waters of [HfCl₄(OH)₂]²⁻. DFT relaxed both results with the real element, and the second was taken if it was clearly lower or a new form.", "energies": "Final energies are single points by PySCF, in the def2-TZVPD basis with density fitting, in SMD's continuum of water at 25 °C, with SMD18's radii for Br and I and at least 2 Å for each metal. Elements past Kr have def2's scalar-relativistic core potentials, and there is no other relativity, no spin–orbit coupling and no counterpoise correction. The second continuum is C-PCM, with 1.2 times the van der Waals radii (1.32 Å for H, and at least 2.4 Å for metals) and no surface tensions. The values in a vacuum are on the same structures. There most ions with two or more negative charges don't bind their last electrons, which only the basis holds in. CCSD(T) is a composite estimate of its basis limit in a vacuum, with ωB97M-V's solvation energy added: Hartree–Fock in quadruple zeta, MP2's correlation extrapolated from triple and quadruple zeta (both by PySCF), and Psi4's DLPNO-CCSD(T) less its local MP2 in triple zeta, with its normal cut-offs, but for a tight one on pairs and looser ones on triples. The bases are jun-cc-pV(n+d)Z for H, B to F and Al to Cl, cc-pwCVnZ for the d block, and aug-cc-pwCVnZ less its highest diffuse shell for the heavier p block, with core potentials from Cu on. The d block's outer cores and the heavier p block's d shells are correlated, and other cores are frozen. On 14 small reactions of ours, the local approximation was 0.014 eV (0.6% of their mean size) from canonical CCSD(T) on average, and at most 0.04 eV (3%), and bound every complex a little too weakly.", "water": "With outer waters, a water molecule's chemical potential is the step from (H₂O)₁₂ to (H₂O)₁₃, by the means of about 16 searches of each. Without them, it's that of one molecule in the continuum, at 55.34 mol/L.", "protons": "With outer waters, the proton's chemical potential is calculated, as the step from (H₂O)₁₂ to H⁺(H₂O)₁₂. Without them it isn't calculated: its hydration free energy is −1112.5 kJ/mol, which Tissandier and colleagues derived from measurements (as given by Kelly, Cramer and Truhlar, J. Phys. Chem. B 111, 408).", "properties": "Charges, spins and Wiberg's bond orders are of ωB97M-V's orbitals in SMD, in intrinsic atomic orbitals that are built on the free atoms' Hartree–Fock orbitals. The frontier levels are that calculation's too, where the lowest empty one is often a diffuse state, and the dipole is about the centre of mass.", "tests": "Of 464 species that were searched again with twice the starts, 13 came out over 14 kJ/mol lower with outer waters, which is 2.5 powers of ten in a constant, and 13 as much higher. The largest fall was 25 kJ/mol. Of 925 searches of outer waters on ions that had several, 1 ended over 25 kJ/mol above their middle one, or the lower of two. Such a stray is left out, but wouldn't be noticed in a complex with a ligand, which nearly always has only one. In 189 reactions with no outer waters, ωB97M-V/def2-QZVPPD was 2.9 kJ/mol from the main method on average (4.2% of their free energies' mean size). In 189 reactions with no outer waters, ωB97M-V by Psi4 was 0.9 kJ/mol from the main method on average (1.3% of their free energies' mean size).", "runs": "The runs below include those on rival forms, whose warnings needn't apply to the forms that are used."}, "results": [{"model": "with 12 outer waters", "equation": "[HfCl₃(OH)₃]²⁻ + Cl⁻ + H⁺ ⇌ [HfCl₄(OH)₂]²⁻ + H₂O", "known_error": "We found too few measured constants of this sort to check it. As a rough guide, this is the check of our binding constants. Against 553 binding constants that were measured, or follow from measured constants, ωB97M-V's values with 12 outer waters were 2.5 powers of ten off on average (50% of their mean size), with a mean error of +1.8.", "scatter": "Independent searches of one solute's outer waters scatter by about 6 kJ/mol, which here is a standard deviation of about 1.5 in the value.", "log₁₀ K of exchange": {"ωB97M-V": 1.3, "PBE0-D3(BJ)": 0.6, "r²SCAN-D4": -1.2, "CCSD(T)": 2.6}, "agreement": "The 4 methods differ in sign, and span 3.8, or 292% of ωB97M-V's value. They share the structures and the model of the water, whose errors aren't in that spread."}, {"model": "with no outer waters", "equation": "[HfCl₃(OH)₃]²⁻ + Cl⁻ + H⁺ ⇌ [HfCl₄(OH)₂]²⁻ + H₂O", "known_error": "We found too few measured constants of this sort to check it. As a rough guide, this is the check of our binding constants. Against 553 binding constants that were measured, or follow from measured constants, ωB97M-V's values with no outer waters were 9.3 powers of ten off on average (185% of their mean size), with a mean error of +9.3.", "log₁₀ K of exchange": {"ωB97M-V": 8.1, "PBE0-D3(BJ)": 11.4, "r²SCAN-D4": 9.9, "LC-ωPBE-D3(BJ)": 11.5, "CCSD(T)": 11.0}, "agreement": "The 5 methods agree in sign, and span 3.4, or 42% of ωB97M-V's value. They share the structures and the model of the water, whose errors aren't in that spread.", "in_another_continuum": {"ωB97M-V in C-PCM": 5.5}}], "free_energy's_parts_kJ_per_mol": {"ωB97M-V energy in a vacuum": -1474.3, "ωB97M-V SMD solvation": 273.8, "the protons' cited hydration": 1112.5, "B3LYP-D4 nuclear motion, with spin and symmetry": 42.0, "total with no outer waters": -46.0, "ωB97M-V change to the model with outer waters": 38.7, "total with 12 outer waters": -7.3}, "species": [{"species": "[HfCl₃(OH)₃]²⁻", "spin": "singlet", "coordination_number": 6, "shape": "octahedral", "opposite_each_other": ["Cl and OH", "Cl and OH", "Cl and OH"], "bonds_to_the_centre": [{"donor": "Cl", "B3LYP-D4_lengths_Å": [2.604, 2.605, 2.606], "ωB97M-V_bond_orders": [0.57, 0.56, 0.56]}, {"donor": "OH", "B3LYP-D4_lengths_Å": [2.036, 2.036, 2.037], "ωB97M-V_bond_orders": [0.77, 0.77, 0.77]}], "ωB97M-V_charges_e": {"Hf": 1.42, "Cl, on average": -0.63, "OH, on average": -0.51}, "most_positive_proton": {"on": "O", "ωB97M-V_charge_e": 0.385, "B3LYP-D4_bond_length_Å": 0.967}, "ωB97M-V_levels_eV": {"highest filled": -9.527, "lowest empty": 0.725}, "ωB97M-V_dipole_D": 1.88, "ωB97M-V_SMD_solvation_energy_kJ_per_mol": -755.9, "CCSD_T1_diagnostic": 0.0139, "B3LYP-D4_zero_point_energy_kJ_per_mol": 103.1, "symmetry_number": 3, "searched": {"relaxations by the learned potential": 704, "constitutions ranked by DFT": 23, "forms that DFT began to relax": 17}, "its_clusters_with_outer_waters": [{"hydrogen_bonds_given_to_the_outer_waters": 3, "hydrogen_bonds_taken_from_them": 8, "ωB97M-V_charge_on_them_e": -0.36, "B3LYP-D4_bonds_to_the_centre_Å": {"Cl": [2.553, 2.613, 2.659], "OH": [2.013, 2.038, 2.055]}, "ωB97M-V_chemical_potential_less_that_with_no_outer_waters_kJ_per_mol": -15.3}]}, {"species": "Cl⁻", "spin": "singlet", "ωB97M-V_most_negative_donor's_charge_e": -1.0, "ωB97M-V_levels_eV": {"highest filled": -8.9, "lowest empty": 2.17}, "ωB97M-V_dipole_D": 0.0, "ωB97M-V_SMD_solvation_energy_kJ_per_mol": -269.7, "CCSD_T1_diagnostic": 0.0066, "B3LYP-D4_zero_point_energy_kJ_per_mol": 0.0, "symmetry_number": 1, "its_clusters_with_outer_waters": [{"hydrogen_bonds_given_to_the_outer_waters": 0, "hydrogen_bonds_taken_from_them": 4, "ωB97M-V_charge_on_them_e": -0.25, "ωB97M-V_chemical_potential_less_that_with_no_outer_waters_kJ_per_mol": -32.2}, {"hydrogen_bonds_given_to_the_outer_waters": 0, "hydrogen_bonds_taken_from_them": 4, "ωB97M-V_charge_on_them_e": -0.27, "ωB97M-V_chemical_potential_less_that_with_no_outer_waters_kJ_per_mol": -30.5}, {"hydrogen_bonds_given_to_the_outer_waters": 0, "hydrogen_bonds_taken_from_them": 4, "ωB97M-V_charge_on_them_e": -0.26, "ωB97M-V_chemical_potential_less_that_with_no_outer_waters_kJ_per_mol": -31.9}]}, {"species": "[HfCl₄(OH)₂]²⁻", "spin": "singlet", "coordination_number": 6, "shape": "octahedral", "opposite_each_other": ["Cl and Cl", "Cl and OH", "Cl and OH"], "bonds_to_the_centre": [{"donor": "Cl", "B3LYP-D4_lengths_Å": [2.549, 2.551, 2.579, 2.581], "ωB97M-V_bond_orders": [0.63, 0.63, 0.6, 0.6]}, {"donor": "OH", "B3LYP-D4_lengths_Å": [2.012, 2.013], "ωB97M-V_bond_orders": [0.82, 0.82]}], "ωB97M-V_charges_e": {"Hf": 1.32, "Cl, on average": -0.59, "OH, on average": -0.48}, "most_positive_proton": {"on": "O", "ωB97M-V_charge_e": 0.394, "B3LYP-D4_bond_length_Å": 0.966}, "ωB97M-V_levels_eV": {"highest filled": -9.482, "lowest empty": 0.679}, "ωB97M-V_dipole_D": 2.23, "ωB97M-V_SMD_solvation_energy_kJ_per_mol": -721.0, "CCSD_T1_diagnostic": 0.0134, "B3LYP-D4_zero_point_energy_kJ_per_mol": 71.8, "symmetry_number": 2, "searched": {"relaxations by the learned potential": 704, "constitutions ranked by DFT": 24, "forms that DFT began to relax": 18}, "B3LYP-D4_harmonic_wavenumbers_cm⁻¹": "68 80 82 114 121 126 128 158 187 208 214 218 227 241 256 373 426 537 560 3838 3840", "B3LYP-D4_atoms_Å": "Hf 0.000 0.000 0.000; Cl -0.007 2.548 -0.413; Cl 2.022 0.282 1.576; Cl -1.526 0.401 2.005; Cl 1.645 -0.239 -1.933; O 0.008 -1.982 0.343; O -1.571 -0.187 -1.246; H -1.975 0.533 -1.747; H 0.559 -2.448 0.986", "its_clusters_with_outer_waters": [{"hydrogen_bonds_given_to_the_outer_waters": 2, "hydrogen_bonds_taken_from_them": 9, "ωB97M-V_charge_on_them_e": -0.34, "B3LYP-D4_bonds_to_the_centre_Å": {"Cl": [2.537, 2.548, 2.612, 2.625], "OH": [1.959, 2.023]}, "ωB97M-V_chemical_potential_less_that_with_no_outer_waters_kJ_per_mol": -10.1}], "the_first_cluster's_B3LYP-D4_atoms_Å": "Hf 0.000 0.000 0.000; Cl 0.069 2.416 -1.024; Cl 2.480 0.412 0.709; Cl -0.695 1.089 2.196; Cl 0.892 -0.841 -2.221; O 0.025 -1.785 0.809; O -1.923 -0.148 -0.611; H -2.357 0.512 -1.196; H 0.577 -2.476 1.237; O -1.960 -4.800 6.069; H -1.548 -4.352 5.289; H -1.522 -5.663 6.115; O -2.838 -2.713 -1.151; H -2.535 -1.778 -1.051; H -2.860 -3.022 -0.223; O -0.467 -3.817 -2.010; H 0.070 -3.006 -2.097; H -1.350 -3.474 -1.718; O -0.835 -3.540 3.907; H -1.495 -3.339 3.201; H -0.438 -2.661 4.127; O -2.351 -2.889 1.688; H -1.516 -2.497 1.333; H -2.936 -2.103 1.782; O -3.725 -0.456 1.470; H -3.391 0.144 2.155; H -3.113 -0.304 0.708; O -2.913 1.948 -2.175; H -2.043 2.366 -2.021; H -2.924 1.750 -3.124; O 1.260 -3.905 2.067; H 1.035 -4.523 1.327; H 0.526 -3.963 2.720; O 2.776 -1.801 3.057; H 2.756 -1.129 2.347; H 2.380 -2.599 2.643; O 0.640 -5.440 -0.105; H 0.217 -4.849 -0.782; H -0.019 -6.128 0.073; O 2.105 3.615 1.258; H 1.395 3.554 0.593; H 2.394 2.685 1.326; O 0.413 -1.117 4.367; H 0.021 -0.467 3.753; H 1.290 -1.324 3.963"}], "run_times": ["a search by a learned potential (OrbMol-v2, with a cheap continuum), with single points by B3LYP-D4 in C-PCM water in PySCF, 3 runs (3 to 18 atoms): 18 to 179 s each on 8 vCPUs (AMD EPYC).", "relaxation of the likeliest forms by B3LYP-D4 in C-PCM water, in PySCF, 4 runs (12 to 13 atoms): 228 to 315 s each on 8 vCPUs (AMD EPYC).", "a search by a learned potential (OrbMol-v2, with a cheap continuum), with single points and forces by B3LYP-D4 in C-PCM water in PySCF, 2 runs (16 to 18 atoms): 223 to 247 s each on 8 vCPUs (AMD EPYC).", "a search by a learned potential (OrbMol-v2, with a cheap continuum and a closed-shell stand-in for the centre), with single points and forces by B3LYP-D4 in C-PCM water in PySCF, 4 runs (12 to 16 atoms): 126 to 202 s each on 8 vCPUs (AMD EPYC, Intel Xeon).", "relaxation of the likeliest forms by B3LYP-D4 in C-PCM water, in PySCF (3 atoms): 17 s on 4 vCPUs (AMD EPYC).", "vibrations by B3LYP-D4 in C-PCM water, in PySCF (3 atoms): 5 s on 4 vCPUs (AMD EPYC).", "def2-TZVPD single points in PySCF, in four functionals in SMD water, and in ωB97M-V also in C-PCM and a vacuum, 12 runs (1 to 10 atoms): 9 to 284 s each on 4 vCPUs (AMD EPYC, Intel Xeon).", "vibrations by B3LYP-D4 in C-PCM water, in PySCF, 2 runs (9 to 10 atoms): 115 to 159 s each on 16 vCPUs (AMD EPYC, Intel Xeon).", "a search for forms with more bound waters by a learned potential (OrbMol-v2, with a cheap continuum), with single points by B3LYP-D4 in C-PCM water in PySCF, 2 runs (15 to 16 atoms): 49 to 57 s each on 8 vCPUs (Intel Xeon).", "a search of outer waters by a learned potential (OrbMol-v2, with a cheap continuum), 5 runs (37 to 46 atoms): 419 to 909 s each on 32 vCPUs (AMD EPYC, Intel Xeon).", "relaxation with outer waters by B3LYP-D4 in C-PCM water, in PySCF, 7 runs (37 to 46 atoms): 310 to 1,091 s each on 16 vCPUs (AMD EPYC, Intel Xeon).", "a search of outer waters by a learned potential (OrbMol-v2, with a cheap continuum), with a closed-shell stand-in for the centre, 2 runs (45 to 46 atoms): 1,061 to 1,139 s each on 32 vCPUs (AMD EPYC).", "vibrations with outer waters by B3LYP-D4 in C-PCM water, in PySCF, 7 runs (37 to 46 atoms): 642 to 1,811 s each on 32 vCPUs (AMD EPYC, Intel Xeon).", "def2-TZVPD single points in PySCF, in three functionals in SMD water, 2 runs (45 to 46 atoms): 1,050 to 1,145 s each on 16 vCPUs (Intel Xeon).", "single point by B3LYP-D4 in C-PCM water, in PySCF (1 atoms): 11 s on 4 vCPUs (AMD EPYC).", "def2-TZVPD single points in PySCF, in three functionals in SMD water, 3 runs (37 atoms): 535 to 639 s each on 8 vCPUs (AMD EPYC, Intel Xeon)."]}